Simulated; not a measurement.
{"formula": "C5H6N2O4", "space_group": "P-1", "property": "relaxed structure and formation energy", "method": {"name": "r²SCAN+rVV10", "program": "dft", "known_error": "On molecular and organic crystals with hydrogen in our tests, none with a Hubbard U, it put 14 formation energies 0.1 eV per atom below their measured enthalpies, and made volumes 5% too small, on average. Its competing phases and elements may have used any of our builds. Put on one zero, their energies agreed within 0.13 meV per atom in nine of ten, but about one magnetic run in fifty ended in another state."}, "notes": ["The hull is built from a list of measured and predicted phases of these elements, in the same method. Most of those were relaxed by a learned potential and then loosely by DFT, which in a few left the potential's cell as it was.", "The formation energy leaves out zero-point energy, which matters with so much hydrogen, and in our tests those of compounds rich in N–H bonds lay 0.06 to 0.19 eV per atom below their measured enthalpies.", "The cohesive energy is relative to free atoms, and not to free molecules.", "An organic compound can lie far above the hull and still keep, since its bonds change only over high barriers.", "The groups are judged by their atoms' distances, and leave out bonds to metals.", "A label such as C1 counts that element's sites, in the structure's order.", "The formation energy is relative to graphite, H₂ molecules, O₂ molecules and N₂ molecules.", "In a crystal of molecules, the gap in r²SCAN+rVV10 was typically 35 to 45% narrower than by G₀W₀ in our tests."], "caution": "Some of these results are doubtful; see the notes after them.", "values": {"formation_energy_eV_per_atom": -0.525, "energy_above_hull_meV_per_atom": 210, "cohesive_energy_eV_per_atom": 4.85, "band_gap_eV": 3.54, "gap_is_direct": false, "least_direct_gap_eV": 3.58, "density_g_per_cm3": 1.71, "volume_Å3_per_atom": 9.05, "magnetic_order": "none", "covalent_groups_of_non_metals_per_formula_unit": {"C3H5N2": 1, "C2HO4": 1}, "dimensions_of_bonding": 0, "is_polar": false, "nearest_neighbours_Å": {"H–O": 0.99, "H–N": 1.04, "C–H": 1.08, "C–O": 1.21}, "neighbours": {"C1 and C2": "1 H at 1.08 Å, 1 N at 1.33 to 1.34 Å and 1 C at 1.39 Å (N–C–C 108°)", "C3": "1 H at 1.08 Å and 2 C at 1.39 Å (C–C–C 106°)", "C4 and C5": "2 O at 1.21 to 1.32 Å (122 to 126° apart) and 1 C at 1.55 Å", "H1, H3 and H6": "1 C at 1.08 Å", "H2 and H5": "1 N at 1.04 to 1.05 Å, facing 1 O at 1.64 to 1.69 Å (N–H···O 159 to 174°)", "H4": "1 O at 0.99 Å, facing 1 O at 1.73 Å (O–H···O 147°)", "O1, O3 and O4": "1 C at 1.21 to 1.26 Å", "O2": "1 H at 0.99 Å and 1 C at 1.32 Å", "N1 and N2": "1 H at 1.04 to 1.05 Å, 1 C at 1.33 to 1.34 Å and 1 N at 1.34 Å (C–N–N 109°)"}, "lowest_mixture_of_other_formulas": [{"formula": "NH4HCO3", "space_group": "Pccn", "share_of_atoms": 0.588, "formation_energy_eV_per_atom": -0.965, "structure_is_from": "the Materials Project"}, {"formula": "C3H3O3N3", "space_group": "C2/c", "share_of_atoms": 0.235, "formation_energy_eV_per_atom": -0.711, "structure_is_from": "the Materials Project"}, {"formula": "C", "share_of_atoms": 0.176}], "energy_above_that_mixture_meV_per_atom": 210}, "measured": ["The calculation began from the structure of COD 2235339 (doi:10.1107/S1600536812023136).", "Measured: volume 9.88 Å³/atom (293 K, diffraction)."], "structure": {"cell": {"a": 3.505, "b": 9.761, "c": 10.253, "alpha": 117.59, "beta": 93.87, "gamma": 94.75}, "sites": [["C", "2i", -0.0181, 0.2541, 0.1658], ["C", "2i", 0.1078, 0.5069, 0.3213], ["C", "2i", 0.1543, 0.361, 0.3073], ["C", "2i", 0.2884, 0.177, 0.7443], ["C", "2i", 0.4371, 0.0296, 0.7382], ["H", "2i", 0.0478, 0.8711, 0.8915], ["H", "2i", 0.192, 0.4314, 0.8322], ["H", "2i", 0.1937, 0.6235, 0.4105], ["H", "2i", 0.1658, 0.9164, 0.5418], ["H", "2i", 0.314, 0.7042, 1.0025], ["H", "2i", 0.2967, 0.3333, 0.3868], ["O", "2i", 0.0713, 0.1618, 0.6363], ["O", "2i", 0.3277, 0.8992, 0.6145], ["O", "2i", 0.3584, 0.9658, 0.1593], ["O", "2i", 0.3993, 0.3023, 0.8616], ["N", "2i", 0.081, 0.5136, 0.8055], ["N", "2i", 0.1574, 0.6664, 0.8989]], "relaxed_in": "r²SCAN+rVV10", "before_relaxation": {"source": "a measured one from the Crystallography Open Database", "space_group": "P-1", "cell": {"a": 3.729, "b": 9.836, "c": 10.487, "alpha": 117.35, "beta": 97.01, "gamma": 93.65}, "sites": [["C", "2i", 0.0008, 0.2605, 0.1648], ["C", "2i", 0.1069, 0.5076, 0.3182], ["C", "2i", 0.1693, 0.3645, 0.3033], ["C", "2i", 0.2907, 0.1762, 0.7446], ["C", "2i", 0.4374, 0.0304, 0.74], ["H", "2i", 0.0047, 0.8461, 0.8773], ["H", "2i", 0.1595, 0.4415, 0.823], ["H", "2i", 0.1869, 0.6021, 0.4007], ["H", "2i", 0.1905, 0.9187, 0.5612], ["H", "2i", 0.2729, 0.7054, 0.9865], ["H", "2i", 0.298, 0.3433, 0.3723], ["O", "2i", 0.0807, 0.1588, 0.6355], ["O", "2i", 0.327, 0.9012, 0.6179], ["O", "2i", 0.3647, 0.9649, 0.1582], ["O", "2i", 0.3997, 0.3001, 0.86], ["N", "2i", 0.0872, 0.5136, 0.8057], ["N", "2i", 0.1523, 0.6643, 0.8992]]}}, "notes_on_the_results": {"notes": ["DFT reaches this structure both by itself and after a learned potential has taken the relaxation's first steps. No distortion of lower symmetry was looked for, except any that an order of spins or orbitals brings, so the crystal may be unstable against one.", "Its volume ends 8% smaller and its cell's a ends 6% shorter than in the measured structure from which it began. The calculation leaves out thermal and zero-point expansion.", "The strongest bonds, judged by their lengths, form separate C₃H₅N₂ and C₂HO₄ groups, and the shortest contact between those is H–O at 1.64 Å. Between atoms other than H it is O–O at 2.62 Å.", "Another structure of this formula, a measured one (COD 2014996) in space group Pnma, made of separate C₅H₆O₄N₂ molecules, lies 47 meV per atom below the crystal. That structure has a formation energy of −0.573 eV per atom and 8.9 Å³ per atom, and is listed with 68 atoms in its primitive cell. On its own mesh of k-points, that structure's gap is 5.2 eV in r²SCAN+rVV10.", "The relaxed crystal is itself among the listed phases, and the Materials Project or the COD lists a sample in its space group.", "No moments survive from a start with parallel spins.", "The band gap is indirect, from the zone-boundary point k = (0.5, −0.5, 0) to the zone-boundary point k = (0, 0.5, −0.5). The least direct gap lies at the zone-boundary point k = (0, 0.5, −0.5). Here k is in the reciprocal axes of the conventional cell."]}, "run_times": {"relaxation_and_ground_state": ["The learned potential PET-MAD, first guess at the structure, which DFT may not use (34 atoms): 37 s on 4 vCPUs (AMD EPYC).", "r²SCAN+rVV10 single point, 2 runs (34 atoms, 36 k-points, spin-polarised): 10 to 13 s each on 16 vCPUs (AMD EPYC).", "r²SCAN+rVV10 relaxation, 5 runs (34 atoms): from 8 s (40 k-points, 2 steps) to 18 s (144 k-points, 2 steps) on 16 vCPUs (AMD EPYC), summing to 72 s.", "r²SCAN+rVV10 single point with band energies, 2 runs (34 atoms, 40 k-points): 11 s (bands at 59 k-points) and 13 s (bands at 129 k-points) on 16 vCPUs (AMD EPYC).", "Together these used 34 vCPU-minutes."]}}